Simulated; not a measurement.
{"formula": "Tl2Mg3Cl8", "space_group": "C2/m", "property": "electric field gradients and quadrupole couplings", "method": {"name": "r²SCAN+rVV10", "program": "dft", "known_error": "In our tests on 74 crystals, 83 quadrupole couplings of various elements lay typically 10% from the measured ones, and within 25% four times in five, though small ones can be far off."}, "notes": ["The gradients are for atoms at rest. Vzz is the tensor's principal value of largest size. A coupling is the size of eQVzz/h, for the isotope's tabulated quadrupole moment Q (Stone, IAEA, INDC(NDS)-0833, 2021). A site's number counts its element's sites in the structure's order.", "Spin–orbit coupling is left out, which can move the gradients at and beside Tl. In our tests it moved some heavy elements' by next to nothing, and Bi's in Bi₂Se₃ by over half.", "We haven't compared a gradient at Tl with measurement, so the known error doesn't cover it.", "The remaining notes are on the crystal's structure and ground state.", "Without spin–orbit coupling, the gap in r²SCAN+rVV10 of a halide of Tl or Pb is typically about 10% too narrow.", "With spin–orbit coupling a gap in r²SCAN+rVV10 is usually too narrow, so it needn't be nearer the real one than the gap without."], "values": {"sites": {"Tl": {"Vzz_1e21_V_per_m2": -9.75, "asymmetry": 0.13}, "Mg1": {"Vzz_1e21_V_per_m2": 0.77, "asymmetry": 0.19, "isotope": "25Mg", "quadrupole_coupling_size_MHz": 3.71, "highest_NQR_line_MHz": 1.1}, "Mg2": {"Vzz_1e21_V_per_m2": -0.35, "asymmetry": 0.78, "isotope": "25Mg", "quadrupole_coupling_size_MHz": 1.7, "highest_NQR_line_MHz": 0.467}, "Cl1": {"Vzz_1e21_V_per_m2": -1.36, "asymmetry": 0.23, "Vzz_axis": "at 68° to its shortest bond (to Mg)", "isotope": "35Cl", "quadrupole_coupling_size_MHz": 2.7, "highest_NQR_line_MHz": 1.36}, "Cl2": {"Vzz_1e21_V_per_m2": -6.64, "asymmetry": 0.0, "Vzz_axis": "at 88° to its shortest bond (to Mg)", "isotope": "35Cl", "quadrupole_coupling_size_MHz": 13.1, "highest_NQR_line_MHz": 6.56}, "Cl3": {"Vzz_1e21_V_per_m2": -5.49, "asymmetry": 0.2, "Vzz_axis": "at 86° to its shortest bond (to Mg)", "isotope": "35Cl", "quadrupole_coupling_size_MHz": 10.8, "highest_NQR_line_MHz": 5.46}}}, "structure": {"cell": {"a": 15.275, "b": 7.413, "c": 6.427, "beta": 106.9}, "sites": [["Tl", "4i", 0.266, 0, 0.836], ["Mg", "2a", 0, 0, 0], ["Mg", "4h", 0, 0.2594, 0.5], ["Cl", "4i", 0.0942, 0, 0.3963], ["Cl", "4i", 0.3968, 0, 0.5525], ["Cl", "8j", 0.0921, 0.2343, 0.8878]], "relaxed_in": "r²SCAN+rVV10", "starting_structure": "a calculated one from the Alexandria database"}, "ground_state": {"method": "r²SCAN+rVV10", "program": "dft", "energy_above_hull_meV_per_atom": 40, "magnetic_order": "none"}, "notes_on_the_results": {"notes": ["By Löwdin's projections, Cl1's p orbital along the axis of Vzz holds 1.91 electrons, and the two across it 1.90 each on average; Cl2's p orbital along the axis of Vzz holds 1.96 electrons, and the two across it 1.87 each on average; Cl3's p orbital along the axis of Vzz holds 1.92 electrons, and the two across it 1.87 each on average. These counts move charge from anions to cations, so they compare only between sites with like neighbours, and to about 0.03 electron. In our tests an imbalance of under 0.2 electron followed the gradient poorly."]}, "run_times": {"this_property": ["r²SCAN+rVV10 single point with electric field gradients (13 atoms, 120 k-points): 10 s on 16 vCPUs (Intel Xeon).", "r²SCAN+rVV10 single point (13 atoms, 120 k-points): 12 s on 16 vCPUs (Intel Xeon).", "Together these used 5.9 vCPU-minutes."]}}